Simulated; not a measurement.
{"formula": "KPrO2", "space_group": "R-3m", "property": "Bader charges", "method": {"name": "r²SCAN, with Bader's analysis of the density", "program": "our DFT code", "known_error": "In our tests on ten compounds of lanthanides with 4f in the core, our DFT code's charge on the lanthanide was 0.03 to 0.08 e higher than VASP's, and no other element's differed by more."}, "notes": ["A Bader charge is not an oxidation state: in a salt it's usually smaller, and in an alloy it also counts how the atoms share the space.", "Our own script averages the atoms' charges, and gives any maximum of the density on a bond between two like atoms of a non-metal or metalloid to those atoms.", "The remaining notes are on the crystal's structure and ground state.", "Pr is calculated as trivalent, with its 4f electrons held in the core, so their moment and levels are left out. Its PAW file is pslibrary's, regenerated with an added f projector that was set by agreement with VASP.", "Pr's filled 4f level can really lie above the anions' bands, and narrow the gap greatly.", "The gap in r²SCAN is usually too narrow, unless a real 4f level lies inside it."], "caution": "The crystal's structure or ground state is in some doubt; see the notes after the results.", "values": {"mean_charges_e": {"K": 0.81, "Pr": 2.11, "O": -1.46}, "mean_basin_volumes_Å3": {"K": 19.7, "Pr": 18.1, "O": 17.4}}, "structure": {"cell": {"a": 3.663, "c": 18.761}, "sites": [["K", "3a", 0, 0, 0], ["Pr", "3b", 0, 0, 0.5], ["O", "6c", 0, 0, 0.2316]], "relaxed_in": "r²SCAN", "starting_structure": "a measured one from the Crystallography Open Database"}, "ground_state": {"method": "r²SCAN", "program": "our DFT code", "energy_above_hull_meV_per_atom": 0, "magnetic_order_without_4f_moments": "none"}, "notes_on_the_results": {"notes": ["The remaining notes are on the crystal's structure and ground state.", "Learned potentials relaxed some other structures of this formula and put them higher, and DFT didn't calculate them, so one may still be lower."]}, "run_times": {"this_property": ["Our DFT code, r²SCAN single point with Bader charges (4 atoms, 500 k-points): 7 s on 4 vCPUs (AMD EPYC)."]}}